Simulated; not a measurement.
{"formula": "V5Mo5Cr2", "space_group": "C2/m", "property": "electric field gradients and quadrupole couplings", "method": {"name": "r²SCAN", "program": "dft", "known_error": "In our tests on 74 crystals, none a known magnet or with a U, 83 quadrupole couplings lay typically 10% from the measured ones, but small ones can be far off, and in four salts with nearly degenerate d orbitals Fe's Mössbauer splittings were mostly 1.6 to 3 times too large."}, "notes": ["The gradients are for atoms at rest. Vzz is the tensor's principal value of largest size. A coupling is the size of eQVzz/h, for the isotope's tabulated quadrupole moment Q (Stone, IAEA, INDC(NDS)-0833, 2021). A site's number counts its element's sites in the structure's order.", "The gradients are those of the magnetic state, whose order, uneven filling of the orbitals or slight distortion can give a site a gradient or an asymmetry that the structure's symmetry forbids. Where it makes a site's atoms differ, the largest is given. An NQR line leaves out the hyperfine field of that order, which would split it.", "The remaining notes are on the crystal's structure and ground state.", "r²SCAN puts the magnetic metals Cr, Fe and Co too low in energy beside many of their compounds, so one that has been made can seem unstable, most of all where that element is among its competing phases.", "r²SCAN can give a metal moments that are too large, or that the real one lacks, and can choose the wrong order."], "caution": "Some of these results are doubtful; see the notes after them.", "structure": {"cell": {"a": 9.112, "b": 4.263, "c": 9.143, "beta": 109.75}, "sites": [["V", "2a", 0, 0, 0], ["V", "4i", 0.1625, 0, 0.5021], ["V", "4i", 0.2537, 0, 0.2546], ["Mo", "2d", 0, 0.5, 0.5], ["Mo", "4i", 0.3312, 0, 0.9986], ["Mo", "4i", 0.4144, 0, 0.7475], ["Cr", "4i", 0.0799, 0, 0.7494]], "relaxed_in": "r²SCAN", "starting_structure": "a calculated one from the Alexandria database"}, "values": {"sites": {"V1": {"Vzz_1e21_V_per_m2": -0.27, "asymmetry": 0.78, "Vzz_axis": "towards a neighbouring Cr", "isotope": "51V", "quadrupole_coupling_size_MHz": 0.344, "highest_NQR_line_MHz": 0.069}, "V2": {"Vzz_1e21_V_per_m2": -0.3, "asymmetry": 0.56, "Vzz_axis": "at 41° to its shortest bond (to Cr)", "isotope": "51V", "quadrupole_coupling_size_MHz": 0.374, "highest_NQR_line_MHz": 0.078}, "V3": {"Vzz_1e21_V_per_m2": -0.24, "asymmetry": 0.36, "Vzz_axis": "along b", "isotope": "51V", "quadrupole_coupling_size_MHz": 0.3, "highest_NQR_line_MHz": 0.063}, "Mo1": {"Vzz_1e21_V_per_m2": -1.22, "asymmetry": 0.62, "isotope": "95Mo", "quadrupole_coupling_size_MHz": 0.647, "highest_NQR_line_MHz": 0.182}, "Mo2": {"Vzz_1e21_V_per_m2": -1.29, "asymmetry": 0.98, "isotope": "95Mo", "quadrupole_coupling_size_MHz": 0.687, "highest_NQR_line_MHz": 0.182}, "Mo3": {"Vzz_1e21_V_per_m2": 0.68, "asymmetry": 0.3, "isotope": "95Mo", "quadrupole_coupling_size_MHz": 0.36, "highest_NQR_line_MHz": 0.106}, "Cr": {"Vzz_1e21_V_per_m2": null}}}, "ground_state": {"method": "r²SCAN", "program": "dft", "energy_above_hull_meV_per_atom": 70, "magnetic_order": "antiferromagnetic"}, "notes_on_the_results": {"notes": ["In 10²¹ V/m², Vzz comes out as +0.18 (asymmetry 0.47) at Cr. That isn't given as a value, since it changes much with the k-points.", "At V1, a coarser mesh of k-points changes the gradient by 17%.", "At V2, a coarser mesh of k-points changes the gradient by 18%.", "At V3, a coarser mesh of k-points changes the gradient by 21%.", "By Löwdin's projections, V1's d orbitals hold 3.90 electrons, and dxy + dx²−y² − (dxz + dyz)/2 − dz² is +0.01, with z along the axis of Vzz; V2's d orbitals hold 3.91 electrons, and dxy + dx²−y² − (dxz + dyz)/2 − dz² is −0.01, with z along the axis of Vzz; V3's d orbitals hold 3.90 electrons, and dxy + dx²−y² − (dxz + dyz)/2 − dz² is +0.02, with z along the axis of Vzz. These counts move charge from anions to cations, so they compare only between sites with like neighbours, and to about 0.03 electron. A positive imbalance makes Vzz more positive, but uneven p orbitals, which aren't counted, often outweigh it.", "At Mo1, Mo2 and Mo3, a coarser mesh of k-points may change the gradient by up to a quarter, or by 0.04 × 10²¹ V/m² where it is small.", "Where the asymmetry is near 1, Vzz's sign and axis say little."]}, "run_times": {"this_property": ["r²SCAN single point with electric field gradients, 2 runs (24 atoms, spin-polarised): 3.0 min (300 k-points) and 6.3 min (560 k-points) on 16 vCPUs (AMD EPYC).", "r²SCAN single point with electric field gradients (24 atoms, 560 k-points, spin-polarised): 60 min on 32 vCPUs (Intel Xeon).", "r²SCAN single point (24 atoms, 300 k-points, spin-polarised): 3.5 min on 16 vCPUs (AMD EPYC).", "Together these used 35 vCPU-hours."]}}